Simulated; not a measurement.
{"formula": "BiSbTe3", "space_group": "P2/m", "property": "a dopant's or impurity's charge states, levels and formation energy", "of": {"defect": "O on Te's site", "site": ["Te", "2n", 0.2771, 0.5, 0.3604]}, "series": ["Guests on Te's site in BiSbTe3 (P2/m)", "O on Te's site in different crystals"], "results": {"r²SCAN+rVV10": {"method": {"name": "r²SCAN+rVV10 supercell at one k-point, searched from several starting structures in PBEsol, corrected for its size, and set against HSE06's band edges, with the energies of the states that are stable or nearly so from a larger supercell of 100 atoms at four k-points", "program": "VASP 6.6.1 for the supercells and the alignment of the band edges, and our DFT code for the host's permittivities, gap in HSE06 and competing phases, with our own scripts for the search, the relaxations and the size correction", "known_error": "As it's run here, against 16 measured levels of s and p elements on a site (12 in Si or Ge), this method was 0.09 eV off on average, or 7% of the gap (34% at worst), where guessing mid-gap is 31% off. That passed our mark. It gave no value for 2 more. For impurities of all sorts it missed our pass mark in Ge, since it lacked over a fifth of the levels and it often mistook the change from one guest to another: 29 levels were 24% of the gap off on average, and mostly too high. The tests of the method as it's run here weren't blind: the calculation, and our rules for which values count, were refined after results on those cases had been seen, though nothing was fitted to them. Formation energies were checked only for 8 interstitial 3d metals in Si, and were 0.43 eV (16%) from measured ones on average, and mostly too low.", "formation_energies": "They are VASP's, all raised by 0.14 eV, which is our DFT code's difference from it on single points at a charge of 0, each with its own elements. That is because VASP's PAW files here are lighter."}, "values": {"host_band_gap_in_HSE06_eV": 0.6, "stable_charges": [0], "transition_levels": [], "formation_energy_with_fermi_level_at_valence_band_top_eV": {"0": 1.5, "-2": 2.79}, "formation_energy_with_fermi_level_in_mid_gap_eV": 1.5, "growth_for_these_energies": {"favours_the_defect": "most", "chemical_potentials_from_elements_at_0_K_eV": {"O": -2.2, "Te": 0.0}, "in_equilibrium_with": ["solid Sb₂Te₃ from the Materials Project", "solid Sb₂O₃ from the Materials Project"]}}, "bader_charges": {"method": "Bader's partition of r²SCAN+rVV10's density in our DFT code, on VASP's structures and spins, in units of e. They are usually much smaller than formal charges.", "by_the_cell's_charge": {"0": {"guest": -1.21, "atom_that_it_replaces": -0.41, "nearest_neighbours": [{"element": "Bi", "count": 2, "mean_charge": 1.0, "in_the_perfect_crystal": 0.77}, {"element": "Sb", "count": 1, "mean_charge": 1.04, "in_the_perfect_crystal": 0.6}]}}}, "second_code": {"method": "Our DFT code repeated the stable states in r²SCAN+rVV10 as single points on VASP's structures and spins, with its own PAW files and its own energies of the elements. It then searched each for a lower electronic state, with the spin free and the atoms held. The structures, the band edges, any change in a larger supercell and any hydrogen-like estimate are taken from the first calculation, so those aren't checked.", "formation_energy_from_the_elements_in_mid_gap": {"VASP_eV": -0.83, "dft_eV": -0.69, "difference_as_percent": 16.9}, "search_by_charge": {"0": "It found no state more than 0.05 eV lower."}}}, "HSE06": {"method": {"name": "HSE06 supercell at one k-point, with the atoms relaxed from where r²SCAN+rVV10 left them after a search in PBEsol, and corrected for its size, with r²SCAN+rVV10's changes of energy in a larger supercell of 100 atoms at four k-points", "program": "Our DFT code, after the semilocal runs in VASP 6.6.1, with our own scripts for the search, the relaxations and the size correction", "known_error": "As it's run here, against 18 measured levels of s and p elements on a site (13 in Si or Ge), this method was 0.08 eV off on average, or 9% of the gap (36% at worst), and mostly too high, where guessing mid-gap is 32% off. That passed our mark. For impurities of all sorts it missed our pass mark in Ge, since it lacked over a fifth of the levels and it often mistook the change from one guest to another: 30 levels were 24% of the gap off on average, and mostly too high. The tests of the method as it's run here weren't blind: the calculation, and our rules for which values count, were refined after results on those cases had been seen, though nothing was fitted to them."}, "values": {"host_band_gap_eV": 0.63, "stable_charges": [0], "transition_levels": []}}, "DD-RSH-CAM": {"method": {"name": "DD-RSH-CAM supercell at one k-point, with the atoms relaxed from where r²SCAN+rVV10 left them after a search in PBEsol, and corrected for its size, with r²SCAN+rVV10's changes of energy in a larger supercell of 100 atoms at four k-points", "program": "Our DFT code, after the semilocal runs in VASP 6.6.1, with our own scripts for the search, the relaxations and the size correction", "known_error": "As it's run here, against 16 measured levels of s and p elements on a site (13 in Si or Ge), this method was 0.10 eV off on average, or 10% of the gap (42% at worst), and mostly too high, where guessing mid-gap is 31% off. That passed our mark. It gave no value for 2 more. For impurities of all sorts it missed our pass mark in Ge, since it lacked over a fifth of the levels and it often mistook the change from one guest to another: 30 levels were 23% of the gap off on average, and mostly too high. The tests of the method as it's run here weren't blind: the calculation, and our rules for which values count, were refined after results on those cases had been seen, though nothing was fitted to them."}, "values": {"host_band_gap_eV": 0.47, "stable_charges": [0], "transition_levels": []}}}, "formation_energy_from_the_elements_in_mid_gap": {"about": "The guest comes from its element at 0 K, and any atom that it replaces returns to its own, so no compound limits their chemical potentials. The Fermi level is in the middle of HSE06's gap, and each method has its own lowest charge there. The elements have r²SCAN's structures and magnetic orders in each method, but for weak moments and moves worth under 0.05 eV, and any change that r²SCAN found in a larger supercell is added in each. Unless it's noted otherwise, the r²SCAN and rev-vdW-DF2 values are VASP's, shifted by our DFT code's difference from it on single points in r²SCAN. The HSE06 value comes from the same code and supercells as its levels, with no dispersion forces. The rev-vdW-DF2 value comes from single points in VASP on r²SCAN's structures and spins, at each charge within 0.5 eV of the lowest in r²SCAN. HSE06's and rev-vdW-DF2's formation energies haven't been checked against measurements.", "r²SCAN+rVV10": {"program": "VASP, shifted towards our DFT code", "charge": 0, "energy_eV": -0.69}, "HSE06": {"program": "our DFT code", "charge": 0, "energy_eV": -0.54, "by_charge_with_fermi_level_at_valence_band_top_eV": {"0": -0.54}}, "rev-vdW-DF2": {"program": "VASP, shifted towards our DFT code", "charge": 0, "energy_eV": -0.84}, "agreement": {"on_the_sign": "they agree", "spread_eV": 0.3, "spread_as_percent_of_the_mean_size": 43}}, "explaining_quantities": {"about": "These are for the first supercell, and the charges that came out stable, except those whose energy is only an estimate. Each functional relaxes from the last one's structure, and stops once it's predicted to gain under 8 meV more (16 in r²SCAN, after its first step), so distances may be a few hundredths of an Å off its own minimum, or still the last one's. One k-point can split bonds that should be equal, by as much as 6% for a soft centre in a narrow gap, and so a splitting of that size doesn't show a real distortion. A guest's move off its site may be false too. Orbitals are Kohn–Sham ones at the supercell's one k-point, which misses the band edges, and count from that functional's own valence-band top with no correction for the cell's charge, so they aren't transition levels. The nearest atoms needn't all be bonded.", "host_band_edges_on_r²SCAN+rVV10's_structure_with_the_mean_potentials_aligned": {"r²SCAN+rVV10": {"valence_band_top_eV": 0.0, "conduction_band_bottom_eV": 0.44}, "HSE06": {"valence_band_top_eV": -0.16, "conduction_band_bottom_eV": 0.44}}, "host_static_permittivity_in_r²SCAN_principal_values": [27.1, 157.0, 159.9], "r²SCAN+rVV10": {"moments_and_shares": "within VASP's atomic spheres", "nearest_atoms_of_the_replaced_atom_Å": {"Sb": [3.02], "Bi": [3.05, 3.06]}, "by_charge": {"0": {"nearest_atoms_Å": {"Sb": [2.05], "Bi": [2.42, 2.44]}, "guest_off_its_site_Å": 1.19, "largest_move_of_a_host_atom_Å": 0.37, "the_cell's_moment_μB": 0, "highest_filled_orbital": {"eV": -0.23, "percent_on_the_guest": 0}, "lowest_empty_orbital": {"eV": 0.55, "percent_on_the_guest": 2}}}}, "HSE06": {"moments_and_shares": "Hirshfeld's and Voronoi's, in our DFT code", "nearest_atoms_of_the_replaced_atom_Å": {"Sb": [2.99], "Bi": [3.04, 3.06]}, "by_charge": {"0": {"nearest_atoms_Å": {"Sb": [2.01], "Bi": [2.44, 2.46]}, "guest_off_its_site_Å": 1.18, "largest_move_of_a_host_atom_Å": 0.4, "the_cell's_moment_μB": 0, "highest_filled_orbital": {"eV": -0.22, "percent_on_the_guest": 0}, "lowest_empty_orbital": {"eV": 0.86, "percent_on_the_guest": 3}}}}, "DD-RSH-CAM": {"moments_and_shares": "Hirshfeld's and Voronoi's, in our DFT code", "nearest_atoms_of_the_replaced_atom_Å": {"Sb": [3.01], "Bi": [3.05, 3.06]}, "by_charge": {"0": {"nearest_atoms_Å": {"Sb": [2.0], "Bi": [2.42, 2.44]}, "guest_off_its_site_Å": 1.21, "largest_move_of_a_host_atom_Å": 0.4, "the_cell's_moment_μB": 0, "highest_filled_orbital": {"eV": -0.24, "percent_on_the_guest": 0}, "lowest_empty_orbital": {"eV": 0.66, "percent_on_the_guest": 3}}}}}, "structure": {"host": {"relaxed_in": "r²SCAN+rVV10", "relaxed_by": "our DFT code", "cell": {"a": 7.526, "b": 4.339, "c": 10.692, "beta": 103.61}, "sites": [["Bi", "2m", 0.3967, 0, 0.1951], ["Sb", "2n", 0.1013, 0.5, 0.8084], ["Te", "1a", 0, 0, 0], ["Te", "1e", 0.5, 0.5, 0], ["Te", "2m", 0.2064, 0, 0.646], ["Te", "2n", 0.2771, 0.5, 0.3604]], "starting_structure": "an ordered model of a disordered alloy, made by putting other elements into a structure from the Materials Project or the Crystallography Open Database and relaxing it with the learned potential PET-OMat"}, "defect_in_r²SCAN+rVV10": {"supercell_vectors_Å": [[-7.526, 8.678, 0.004], [5.016, 4.339, 10.388], [2.51, 8.678, -10.393]], "the_16_nearest_atoms_from_the_guest_by_charge_Å": {"0": [["Sb", -1.95, 0.02, -0.63], ["Bi", 1.25, -1.98, -0.61], ["Bi", 1.28, 1.99, -0.6], ["Te", -1.12, -2.23, -2.63], ["Te", -1.12, 2.22, -2.67], ["Te", 2.69, -0.01, -2.63], ["Te", -3.39, -2.16, 1.11], ["Te", -3.41, 2.15, 1.12], ["Te", 0.12, 4.27, 1.18], ["Te", 0.14, -4.29, 1.19], ["Te", 3.94, 2.07, 1.1], ["Sb", 0.15, -0.01, -4.6], ["Te", 3.97, -2.14, 1.09], ["Te", -1.16, 2.12, 4.07], ["Te", -1.13, -2.13, 4.11], ["Te", 2.67, -0.07, 4.09]]}}}, "notes": {"on all the methods": ["Charges from +2 to −2 were calculated, in a supercell of 50 atoms whose images lie 11.5 Å apart. There, at one mean-value k-point, away from Γ, VASP relaxed 104 defect structures with PBEsol, and then, with r²SCAN+rVV10, the best at each charge that the defect held. A relaxation stops, often at its first step in the second functional, once it is predicted to gain under 4 meV more in the first or 8 meV in the second (16 after its first step), and that gain is counted. One that runs out of steps may have up to 50 meV left. The size correction (after Kumagai and Oba) uses a static permittivity of 27 to 160 by axis. Across a direct gap of only 0.47 eV that permittivity may be too large, and so the correction too small. It may also be unconverged. Of the structures in PBEsol, 24 began from random distortions on the reported site, at charges of 0 and −2, and three of these came to no usable end. Where PBEsol left other forms near the best there, the lowest few were relaxed in r²SCAN+rVV10 too. Last, one in PBEsol began from the best structure of a nearby charge. That stage found no clearly lower state that is counted. Since the first supercell's size can decide between close structures, one more of them, at a charge of 0, was relaxed in r²SCAN+rVV10 in a larger one too. No clearly lower state came of that. Each of three sites of Te had its own search through the charges. The numbers here are for the site Te4, on which the defect costs least in r²SCAN+rVV10, to within 0.1 eV, in mid-gap. Of the four sites that Te has, only three were calculated.", "The levels on the other sites are only for information, and are from r²SCAN+rVV10's energies in the first supercell, counted from HSE06's valence-band top. On Te1 it costs 0.08 eV less in mid-gap, and has (0/−2) unsettled at 0.42 eV. On Te2 it costs 0.04 eV more in mid-gap, and has (0/−2) unsettled at 0.41 eV. So a lower state on another site may have been missed.", "An electron that might trap itself beside it wasn't sought.", "Only the nearest neighbours are listed, so longer bonds may be left out.", "An element's sites are numbered in the order in which the structure lists them.", "Every value leaves out spin–orbit coupling, which in r²SCAN+rVV10 narrows the host's gap by 0.35 eV (78%).", "The host was relaxed with its symmetry kept. On a coarser k-mesh that both codes took, VASP's gap with the supercell's PAW files differs from our DFT code's in HSE06 by −0.069 eV (−11.4%), and in DD-RSH-CAM by −0.055 eV (−11.9%). The conduction-band bottom is set by our DFT code's gap, so depths below it from VASP's cells would change by as much against VASP's own.", "DD-RSH-CAM's share of exact exchange comes from the electronic permittivity in r²SCAN, and wasn't made self-consistent. Fitted to the screening in the random-phase approximation on r²SCAN's bands, its inverse range is 1.17 Å⁻¹.", "Spin–orbit coupling closes the host's gap in r²SCAN, or nearly does, and may invert its bands, so that gap's change may understate how far the edges move.", "The search can still miss a lower structure. In 91 settled defects of a random sample, twelve further random starting structures at each charge that they held lowered the least energy at some Fermi level by over 0.1 eV in 11, in r²SCAN's first supercell. The median of those falls was 0.4 eV (17% of the gap), and the largest 1.9 eV. Counting unstable charges too, 27 of 424 states fell by over 0.1 eV. This record's values include no such further random structures.", "To scale any error here, 0.1 eV is 17% of this crystal's gap in HSE06. The tests and other runs of ours that the methods' notes cite mostly used earlier builds of the programs."], "on r²SCAN+rVV10": ["Aligned by the mean electrostatic potential, HSE06's valence-band top lies 0.16 eV below r²SCAN+rVV10's, and its conduction-band bottom 0.01 eV above r²SCAN+rVV10's, whose gap is 0.44 eV with the supercell's settings. Unless it is said below, a deep level stays put while those edges move, so its depth changes by that edge's shift.", "With r²SCAN+rVV10, VASP also relaxed the states that are stable or nearly so in a larger supercell, of 100 atoms whose images lie 15.1 Å apart, and corrected them likewise. That changed their energies by +0.04 eV at 0 and +0.05 eV at −2. In that cell they and the perfect crystal were last relaxed with four k-points in place of one, which by itself changed their energies by up to 0.01 eV, except that a state with a trapped or a widely spread carrier kept one, and takes that change from a state without it. The results include those changes, while the structures are the first cell's. Any other charge takes the change of the nearest one that was repeated. Counting from the valence-band top, the first cell alone gave no level in the gap.", "The defect is neutral at every Fermi level, with no level in the gap. No positive state was found to be stable in the gap (though the crossing (+2/0) lies only 0.32 eV inside the valence band). No negative state was found to be stable in the gap (though the crossing (0/−2) lies only 0.04 eV inside the conduction band).", "At a charge of 0, it has 1 Sb at 2.05 Å and 2 Bi at 2.43 Å, where Te had 1 Sb at 2.99 Å and 2 Bi at 3.06 Å, and lies 1.2 Å off the site.", "At a charge of +2 it or the atoms near it can rearrange, but the best such structure that was found misses being stable by 0.63 eV where it comes nearest: it has 1 Sb at 1.97 Å and 1 Te at 1.99 Å, where Te had 1 Sb at 2.99 Å and 2 Bi at 3.06 Å (of which 2 Bi are now 4.37 to 5.43 Å away), and lies 2.9 Å off the site, and two Te have formed a bond of 3.29 Å.", "These energies put the crystal 2 meV per atom above its competing phases of other formulas, which is within the functional's error, so it is taken as level with them, which narrows the chemical potentials' range or fixes them.", "O₂ is taken as no richer than at 1000 K and 1 bar, and all else is at 0 K.", "At a charge of −2, where it isn't stable, the last carriers may be the band's own, which only so small a cell holds near the defect.", "The chemical potentials rest on energies at 0 K in r²SCAN+rVV10, by our DFT code, of the elements, the host and any competing phases, each relaxed within its symmetry and searched for lower magnetic states in small cells. Those phases were picked from lists of known and predicted crystals by earlier calculations and learned potentials' estimates, so one may have been missed. Unmeasured cells that seem to be only the host with a little of the guest weren't counted.", "The formation energy depends only on the difference between the two chemical potentials, and other pairs may give the same."], "on HSE06": ["Our DFT code then relaxed the perfect cell and three of the defect's structures in HSE06, on the same lattice but without dispersion forces. The perfect cell's atoms moved by up to 0.05 Å, which gained 0.05 eV, and the defect's structures were given the same moves beforehand. The valence-band top and the gap of 0.63 eV are HSE06's by our DFT code for the crystal's own cell, whose atoms were relaxed likewise, but on a k-mesh and with its symmetry kept. That widened the gap by 0.03 eV.", "At each structure's end our DFT code searched for a lower electronic state, with the net spin free. The atoms were held in that search, so it can miss a state that is lower only once they have moved. For the states that count it found none more than 0.03 eV lower.", "With r²SCAN+rVV10, VASP also relaxed the states that are stable or nearly so in a larger supercell, of 100 atoms whose images lie 15.1 Å apart, and corrected them likewise. That changed their energies by +0.04 eV at 0 and +0.05 eV at −2. In that cell they and the perfect crystal were last relaxed with four k-points in place of one, which by itself changed their energies by up to 0.01 eV, except that a state with a trapped or a widely spread carrier kept one, and takes that change from a state without it. HSE06 wasn't run in that cell, and its energies at those charges are given the same changes. Any other charge takes the change of the nearest one that was repeated.", "The defect is neutral at every Fermi level, with no level found in the gap. No positive state was found to be stable in the gap (though the crossing (+2/0) lies only 0.14 eV inside the valence band). No negative state was found to be stable in the gap (though the crossing (0/−2) lies only 0.07 eV inside the conduction band).", "Counting from the valence-band top, the study from r²SCAN+rVV10's energies, in HSE06's gap of 0.60 eV on r²SCAN's structure, has no level in the gap.", "At a charge of 0, it has 1 Sb at 2.01 Å and 2 Bi at 2.45 Å, where Te had 1 Sb at 2.96 Å and 2 Bi at 3.06 Å, and lies 1.2 Å off the site.", "At a charge of +2 it can rearrange, but the best such structure that was found misses being stable by 0.29 eV where it comes nearest: it has 1 Sb at 1.95 Å and 1 Te at 1.97 Å, where Te had 1 Sb at 2.96 Å and 2 Bi at 3.06 Å (of which 2 Bi are now 4.43 to 5.50 Å away), and lies 3.0 Å off the site.", "The defect's own relaxation in HSE06 gained 0.06 eV at +2, 0.04 eV at 0 and 0.04 eV at −2."], "on DD-RSH-CAM": ["Our DFT code then relaxed the perfect cell and three of the defect's structures in DD-RSH-CAM, on the same lattice but without dispersion forces. The perfect cell's atoms moved by up to 0.02 Å, which gained 0.00 eV, and the defect's structures were given the same moves beforehand. The valence-band top and the gap of 0.47 eV are DD-RSH-CAM's by our DFT code for the crystal's own cell, whose atoms were relaxed likewise, but on a k-mesh and with its symmetry kept. That widened the gap by 0.01 eV. DD-RSH-CAM's share of exact exchange falls from 100% at short range to 3% at long range, which is the inverse of the crystal's electronic permittivity, and is half way between at 0.4 Å.", "At each structure's end our DFT code searched for a lower electronic state, with the net spin free. The atoms were held in that search, so it can miss a state that is lower only once they have moved. For the states that count it found none more than 0.03 eV lower.", "With r²SCAN+rVV10, VASP also relaxed the states that are stable or nearly so in a larger supercell, of 100 atoms whose images lie 15.1 Å apart, and corrected them likewise. That changed their energies by +0.04 eV at 0 and +0.05 eV at −2. In that cell they and the perfect crystal were last relaxed with four k-points in place of one, which by itself changed their energies by up to 0.01 eV, except that a state with a trapped or a widely spread carrier kept one, and takes that change from a state without it. DD-RSH-CAM wasn't run in that cell, and its energies at those charges are given the same changes. Any other charge takes the change of the nearest one that was repeated.", "The defect is neutral at every Fermi level, with no level found in the gap. No positive state was found to be stable in the gap (though the crossing (+2/0) lies only 0.24 eV inside the valence band). No negative state was found to be stable in the gap (though the crossing (0/−2) lies only 0.06 eV inside the conduction band).", "Counting from the valence-band top, the study from r²SCAN+rVV10's energies, in HSE06's gap of 0.6 eV, has no level in the gap.", "At a charge of 0, it has 1 Sb at 2.00 Å and 2 Bi at 2.43 Å, where Te had 1 Sb at 2.98 Å and 2 Bi at 3.06 Å, and lies 1.2 Å off the site.", "At a charge of +2 it can rearrange, but the best such structure that was found misses being stable by 0.48 eV where it comes nearest: it has 1 Sb at 1.95 Å and 1 Te at 1.95 Å, where Te had 1 Sb at 2.98 Å and 2 Bi at 3.06 Å (of which 2 Bi are now 4.41 to 5.46 Å away), and lies 2.9 Å off the site, and two Te have formed a bond of 3.31 Å.", "The defect's own relaxation in DD-RSH-CAM gained 0.04 eV at +2, 0.03 eV at 0 and 0.05 eV at −2."]}, "run_times": ["HSE06 single point, with a search for lower states, in our DFT code (50 atoms): 761 s on 8 vCPUs (AMD EPYC).", "HSE06 relaxation, with a search for lower states, in our DFT code, 4 runs (50 atoms): 468 to 1,113 s each on 8 vCPUs (AMD EPYC, Intel Xeon).", "HSE06 band edges of the host in our DFT code, 2 runs (10 atoms): 32 to 43 s each on 16 vCPUs (Intel Xeon).", "HSE06 relaxation of the host's own cell in our DFT code (10 atoms): 47 s on 8 vCPUs (AMD EPYC).", "DD-RSH-CAM single point, with a search for lower states, in our DFT code (50 atoms): 607 s on 8 vCPUs (AMD EPYC).", "DD-RSH-CAM relaxation, with a search for lower states, in our DFT code, 4 runs (50 atoms): 447 to 1,235 s each on 8 vCPUs (AMD EPYC).", "DD-RSH-CAM band edges of the host in our DFT code, 2 runs (10 atoms): 37 to 41 s each on 16 vCPUs (Intel Xeon).", "DD-RSH-CAM relaxation of the host's own cell in our DFT code (10 atoms): 58 s on 8 vCPUs (AMD EPYC).", "HSE06 single point of a reference in our DFT code, 2 runs (2 to 3 atoms): 10 to 43 s each on 8 vCPUs (AMD EPYC).", "r²SCAN+rVV10 single point, with a search for lower states, in our DFT code, 2 runs (50 atoms): 73 to 225 s each on 8 vCPUs (AMD EPYC, Intel Xeon).", "r²SCAN+rVV10 single point of a reference in our DFT code, 2 runs (2 to 3 atoms): 9 to 19 s each on 8 vCPUs (AMD EPYC)."]}